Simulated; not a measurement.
{"formula": "LiAg2Br3", "space_group": "Cc", "property": "effective masses", "method": {"name": "r²SCAN+rVV10 without spin–orbit coupling or phonons, as the bare bands' conductivity masses, averaged over each edge's carriers at 300 K", "program": "The DFT code and BoltzTraP2 26.3.1", "known_error": "In our tests against HSE06 with spin–orbit coupling, r²SCAN's mean masses were 8% off for the electrons of 12 semiconductors and 13% off for the holes of nine, which were mostly too light."}, "notes": ["A carrier's mass is the harmonic mean over directions.", "The distance to the next band is the least at one k-point, among the states within 0.1 eV of the edge.", "The remaining notes are on the crystal's structure and ground state.", "r²SCAN+rVV10 puts Cu's and Ag's filled d levels too high, so such a compound's gap is typically 1 to 2 eV too narrow, and can close."], "structure": {"cell": {"a": 7.302, "b": 12.949, "c": 7.376, "beta": 108.28}, "sites": [["Li", "4a", 0, 0.0838, 0], ["Ag", "4a", 0.0157, 0.2378, 0.5093], ["Ag", "4a", 0.4973, 0.0827, 0.5061], ["Br", "4a", 0.1131, 0.0685, 0.3559], ["Br", "4a", 0.1261, 0.2427, 0.8911], ["Br", "4a", 0.1405, 0.4125, 0.3885]], "relaxed_in": "r²SCAN+rVV10", "starting_structure": "a calculated one from the Alexandria database"}, "values": {"electron_mass_mₑ": 0.33, "electron_masses_by_direction_mₑ": {"at 7° from the normal to the ab plane": 0.32, "along b": 0.33, "at 7° from a": 0.34}, "electron_density_of_states_mass_mₑ": 0.32, "effective_density_of_conduction_states_at_300_K_per_cm3": 4.6e+18, "conduction_bottom_at": "Γ", "distance_to_the_next_conduction_band_eV": 1.95, "hole_mass_mₑ": 1.9, "hole_masses_by_direction_mₑ": {"along c": 1.4, "along b": 2.3, "normal to the bc plane": 2.6}, "hole_density_of_states_mass_mₑ": 2.0, "effective_density_of_valence_states_at_300_K_per_cm3": 7.3e+19, "valence_top_at": "Γ", "distance_to_the_next_valence_band_eV": 0.03}, "ground_state": {"method": "r²SCAN+rVV10", "program": "dft", "energy_above_hull_meV_per_atom": 56, "magnetic_order": "none"}, "run_times": {"this_property": ["r²SCAN+rVV10 single point with band energies, 5 runs (12 atoms, 30 k-points): from 12 s (bands at 260 k-points) to 17 s (bands at 320 k-points) on 16 vCPUs, summing to 74 s.", "r²SCAN+rVV10 single point with band energies (12 atoms, 30 k-points, bands at 26 k-points): 32 s on 4 vCPUs (Intel Xeon).", "BoltzTraP2, band interpolation and Boltzmann transport (12 atoms, 5 bands, 607 irreducible k-points): 34 s on 4 vCPUs (Intel Xeon).", "Together these used 24 vCPU-minutes."]}}